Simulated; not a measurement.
{"material": "amorphous Ca₀.₈Al₀.₂O₁.₁ on SiGe", "family": "amorphous insulators on silicon, germanium and other cubic channels", "design": {"channel": "SiGe", "host": "Ca", "guest": "Al", "share": 0.2, "nitrogen": 0}, "what": "one periodic stack of amorphous Ca₀.₈Al₀.₂O₁.₁ and SiGe(001), with two interfaces", "formula": "Al12Ca48Ge44O82Si44", "method": "A stack is periodic, with two abrupt interfaces on SiGe(001), and has no native oxide, interlayer, hydrogen or fixed charge. The insulator has just enough extra anions to take the electrons of the faces' cut bonds. The channel is an unstrained, ordered cell of eight atoms, and not a random alloy. The insulator was melted and quenched between the faces by the learned potential PET-MAD, with every mass set to 25 u, under restraints that keep the channel whole, its back bonds free of anions, the anions apart and the film unpolarised. Then r²SCAN relaxed it for up to about eight steps at one k-point, with the channel's inner planes held, and lined up the two sides by the potentials at their atoms. The insulator's edges are medians over 6 cells of the glass alone, which PET-MAD quenched and r²SCAN relaxed. They are from PBE0 with 1/ε∞ of exact exchange, in one snapshot of PET-MAD's zero-point and 300 K vibrations. The channel's edges are HSE06's at r²SCAN's lattice, with the valence edge raised as spin–orbit coupling raises r²SCAN's. The code is our DFT code, but for the channel's lattice and spin–orbit shift and the glass's ε∞, which are VASP's.", "check_against_measurements": {"summary": "This method failed its check, against internal photoemission from one group on 12 channels and photoemission from seven groups on silicon. Between channels, a change in the insulator's conduction edge over the channel's valence edge was 0.68 eV off (root mean square), where 0.5 was allowed and predicting no change gives 0.70. A change of insulator was 0.69 eV off for electrons, against 0.64, and 0.87 for holes, against 0.92. Without silica, both were about twice as far off as predicting no change. Against internal photoemission, the conduction edges of insulators other than silica lay 0.5 eV too low on silicon, on average, and 0.5 eV too high on germanium. Barriers for holes were 0.7 eV too high on average, and Al₂O₃'s and HfO₂'s on silicon 0.9 to 2.3 eV too high. Nine of the alloy channels weren't compared, SiGe among them. The channel's gap, which the barrier for electrons subtracts, is unchecked, as are the density, the permittivity and the bonds.", "properties": {}}, "caveats": ["The potential feels no long-range field, and it sets where the ions near the interface end up, and so the interface's dipole. Melting eight pairs again in r²SCAN moved their mean barriers by up to 0.7 eV, and the standard errors leave that out.", "A stack has a gap if r²SCAN gives it over 0.3 eV at its one k-point. The others are averaged in, and the mean is unsound if they are the majority.", "By our own rule, a cell is partly crystallised if its cations' strongest Bragg peak is over half a perfect crystal's. Glassy ones have 0.15 to 0.4 of it, and some lie between.", "The hybrid's gaps of these glasses can miss those of real films by about 2 eV either way. Silica's is 9.9 eV against a measured 8.9 (Afanas'ev and Stesmans, 2000)."], "this_stack": {"electron_barrier_ev": 2.104, "hole_barrier_ev": 2.488, "r2scan_gap_at_one_k_point_ev": 0.866}, "mean_of_all_stacks": {"electron_barrier_ev": 1.905, "hole_barrier_ev": 2.688, "percent_with_a_gap": 100.0}, "partly_crystallised": false, "strongest_bragg_peak_of_the_cations": 0.147, "mean_atom_of_the_channel_faces": {"bonds_to_insulator_anions": 2.062, "bonds_to_insulator_cations": 0.0, "bonds_along_the_face": 0.0, "share_with_under_four_bonds": 0.0}, "largest_force_left_ev_angstrom": 0.047, "quench_ps": 13.8, "structure_from_learned_potential": {"lattice_angstrom": [[11.106, 0.0, 0.0], [0.0, 11.106, 0.0], [0.0, 0.0, 33.423]], "sites_fractional": [["Si", 0.9916, 0.9674, 0.415], ["Ge", 0.2742, 0.2634, 0.4174], ["Si", 0.0557, 0.4935, 0.4442], ["Ge", 0.2458, 0.7174, 0.4163], ["Si", 0.5346, 0.0207, 0.4125], ["Ge", 0.7465, 0.2474, 0.4154], ["Si", 0.4909, 0.4732, 0.4175], ["Ge", 0.7715, 0.7576, 0.4112], ["Si", 0.1171, 0.3838, 0.3818], ["Ge", 0.386, 0.1247, 0.3737], ["Si", 0.1267, 0.8617, 0.3736], ["Ge", 0.3877, 0.6118, 0.374], ["Si", 0.6256, 0.377, 0.3732], ["Ge", 0.8913, 0.1241, 0.3766], ["Si", 0.6272, 0.8741, 0.3726], ["Ge", 0.8994, 0.6044, 0.3764], ["Si", 0.0086, 0.255, 0.3351], ["Ge", 0.2484, 0.9996, 0.3338], ["Si", 0.9998, 0.7443, 0.332], ["Ge", 0.2431, 0.4973, 0.3343], ["Si", 0.5052, 0.2511, 0.3318], ["Ge", 0.753, 0.0047, 0.3329], ["Si", 0.5033, 0.7487, 0.3328], ["Ge", 0.7511, 0.5067, 0.333], ["Si", 0.1223, 0.125, 0.2908], ["Ge", 0.3778, 0.375, 0.2908], ["Si", 0.1223, 0.625, 0.2908], ["Ge", 0.3778, 0.875, 0.2908], ["Si", 0.6223, 0.125, 0.2908], ["Ge", 0.8778, 0.375, 0.2908], ["Si", 0.6223, 0.625, 0.2908], ["Ge", 0.8778, 0.875, 0.2908], ["Si", 0.0027, 0.0, 0.2492], ["Ge", 0.2472, 0.25, 0.2492], ["Si", 0.0027, 0.5, 0.2492], ["Ge", 0.2472, 0.75, 0.2492], ["Si", 0.5027, 0.0, 0.2492], ["Ge", 0.7472, 0.25, 0.2492], ["Si", 0.5027, 0.5, 0.2492], ["Ge", 0.7472, 0.75, 0.2492], ["Si", 0.1223, 0.375, 0.2077], ["Ge", 0.3778, 0.125, 0.2077], ["Si", 0.1223, 0.875, 0.2077], ["Ge", 0.3778, 0.625, 0.2077], ["Si", 0.6223, 0.375, 0.2077], ["Ge", 0.8778, 0.125, 0.2077], ["Si", 0.6223, 0.875, 0.2077], ["Ge", 0.8778, 0.625, 0.2077], ["Si", 0.0027, 0.25, 0.1661], ["Ge", 0.2472, 0.0, 0.1661], ["Si", 0.0027, 0.75, 0.1661], ["Ge", 0.2472, 0.5, 0.1661], ["Si", 0.5027, 0.25, 0.1661], ["Ge", 0.7472, 0.0, 0.1661], ["Si", 0.5027, 0.75, 0.1661], ["Ge", 0.7472, 0.5, 0.1661], ["Si", 0.1223, 0.125, 0.1246], ["Ge", 0.3778, 0.375, 0.1246], ["Si", 0.1223, 0.625, 0.1246], ["Ge", 0.3778, 0.875, 0.1246], ["Si", 0.6223, 0.125, 0.1246], ["Ge", 0.8778, 0.375, 0.1246], ["Si", 0.6223, 0.625, 0.1246], ["Ge", 0.8778, 0.875, 0.1246], ["Si", 0.0008, 0.0031, 0.0806], ["Ge", 0.248, 0.2525, 0.0823], ["Si", 0.0009, 0.5038, 0.0818], ["Ge", 0.2448, 0.7561, 0.0824], ["Si", 0.4959, 0.0035, 0.0839], ["Ge", 0.7521, 0.2482, 0.0815], ["Si", 0.4985, 0.5033, 0.0832], ["Ge", 0.747, 0.7523, 0.0829], ["Si", 0.1257, 0.3812, 0.0409], ["Ge", 0.3801, 0.1308, 0.0399], ["Si", 0.1242, 0.8829, 0.0383], ["Ge", 0.3783, 0.6348, 0.0421], ["Si", 0.6229, 0.3799, 0.0433], ["Ge", 0.8874, 0.1321, 0.0353], ["Si", 0.6094, 0.8729, 0.0443], ["Ge", 0.8877, 0.6422, 0.0395], ["Si", 0.0349, 0.2524, 0.994], ["Ge", 0.2344, 0.0289, 0.9959], ["Si", 0.0302, 0.7443, 0.9941], ["Ge", 0.2405, 0.5243, 0.9999], ["Si", 0.5238, 0.2408, 0.001], ["Ge", 0.7219, 0.0103, 0.0046], ["Si", 0.5149, 0.7338, 0.9983], ["Ge", 0.7362, 0.5258, 0.0043], ["O", 0.5976, 0.3309, 0.7883], ["O", 0.4977, 0.8358, 0.7948], ["O", 0.6928, 0.0431, 0.5436], ["O", 0.004, 0.9545, 0.8631], ["Ca", 0.6496, 0.4823, 0.7253], ["Ca", 0.5803, 0.7703, 0.853], ["O", 0.0461, 0.1864, 0.5416], ["O", 0.9894, 0.3308, 0.9563], ["O", 0.4539, 0.3936, 0.7187], ["O", 0.0558, 0.9972, 0.4573], ["O", 0.2534, 0.7468, 0.7681], ["Ca", 0.539, 0.9554, 0.5839], ["Ca", 0.3286, 0.7584, 0.5408], ["O", 0.1103, 0.2497, 0.7585], ["Ca", 0.0473, 0.9705, 0.6581], ["Ca", 0.1351, 0.272, 0.6554], ["O", 0.0698, 0.963, 0.7507], ["Ca", 0.8283, 0.4761, 0.6271], ["Ca", 0.9685, 0.8028, 0.7318], ["Ca", 0.4693, 0.0462, 0.6971], ["O", 0.7043, 0.9359, 0.9592], ["O", 0.1257, 0.5112, 0.8934], ["O", 0.1195, 0.7731, 0.6862], ["O", 0.314, 0.7742, 0.4603], ["Ca", 0.4965, 0.7578, 0.6633], ["Ca", 0.6785, 0.144, 0.7607], ["Ca", 0.5538, 0.5005, 0.9322], ["Al", 0.7299, 0.9227, 0.71], ["O", 0.8459, 0.8706, 0.6784], ["O", 0.2884, 0.9891, 0.8031], ["O", 0.346, 0.9029, 0.7233], ["O", 0.3893, 0.6627, 0.6033], ["Ca", 0.2993, 0.6283, 0.9032], ["Ca", 0.6093, 0.1359, 0.4926], ["O", 0.3891, 0.3364, 0.8799], ["O", 0.2406, 0.1846, 0.4622], ["O", 0.6363, 0.1231, 0.4237], ["Ca", 0.9505, 0.1225, 0.7477], ["O", 0.3424, 0.6487, 0.6955], ["Ca", 0.4228, 0.4854, 0.6618], ["Ca", 0.4999, 0.4504, 0.8347], ["Al", 0.1805, 0.3341, 0.7967], ["O", 0.1328, 0.1514, 0.9786], ["O", 0.9928, 0.15, 0.6789], ["O", 0.6687, 0.0617, 0.6944], ["O", 0.4174, 0.1328, 0.5967], ["O", 0.5304, 0.7869, 0.5329], ["O", 0.4889, 0.9737, 0.4557], ["O", 0.49, 0.1079, 0.8892], ["Ca", 0.9841, 0.1518, 0.8562], ["O", 0.8008, 0.9646, 0.7545], ["Ca", 0.1233, 0.8697, 0.812], ["Ca", 0.5223, 0.7624, 0.4673], ["Ca", 0.0949, 0.5989, 0.64], ["O", 0.6215, 0.8071, 0.7193], ["O", 0.7035, 0.9201, 0.8684], ["Al", 0.4951, 0.2561, 0.9062], ["O", 0.2898, 0.1352, 0.6749], ["O", 0.3443, 0.3434, 0.7934], ["Al", 0.2543, 0.7713, 0.7135], ["O", 0.1606, 0.2561, 0.8435], ["Ca", 0.1368, 0.8856, 0.9085], ["Ca", 0.8357, 0.9035, 0.8165], ["Ca", 0.5941, 0.6328, 0.586], ["O", 0.6119, 0.6248, 0.9883], ["O", 0.1343, 0.6217, 0.4411], ["Ca", 0.6895, 0.1241, 0.8641], ["Ca", 0.5566, 0.2732, 0.5824], ["Al", 0.911, 0.6562, 0.5665], ["O", 0.9559, 0.7798, 0.5359], ["Ca", 0.2725, 0.9772, 0.4638], ["O", 0.9983, 0.444, 0.6673], ["O", 0.9861, 0.8036, 0.9526], ["O", 0.9075, 0.9625, 0.6037], ["Ca", 0.0361, 0.2019, 0.4767], ["Ca", 0.737, 0.8359, 0.5337], ["Ca", 0.7948, 0.3673, 0.8026], ["Ca", 0.1103, 0.4148, 0.545], ["O", 0.6769, 0.8231, 0.608], ["O", 0.8278, 0.5371, 0.7581], ["Al", 0.8401, 0.6314, 0.8003], ["O", 0.1784, 0.0338, 0.6087], ["O", 0.476, 0.2907, 0.9585], ["Ca", 0.3334, 0.5509, 0.7563], ["Ca", 0.9824, 0.4187, 0.7328], ["Ca", 0.2299, 0.0849, 0.7408], ["Al", 0.5927, 0.7397, 0.7669], ["O", 0.6352, 0.3212, 0.8957], ["O", 0.8474, 0.1354, 0.9052], ["O", 0.459, 0.7775, 0.9569], ["O", 0.96, 0.7381, 0.7977], ["O", 0.4939, 0.6018, 0.8796], ["Ca", 0.85, 0.9356, 0.914], ["Ca", 0.5017, 0.9688, 0.9382], ["Ca", 0.982, 0.7422, 0.4731], ["O", 0.7677, 0.2887, 0.4661], ["Ca", 0.0785, 0.5969, 0.835], ["O", 0.4831, 0.4562, 0.5714], ["Ca", 0.3516, 0.1559, 0.835], ["O", 0.3874, 0.3777, 0.4343], ["O", 0.9307, 0.5457, 0.4624], ["Ca", 0.4145, 0.4238, 0.5043], ["O", 0.902, 0.7025, 0.6175], ["O", 0.6199, 0.5465, 0.6548], ["O", 0.4616, 0.1443, 0.7567], ["O", 0.7577, 0.2835, 0.6097], ["O", 0.5309, 0.5943, 0.7693], ["O", 0.5441, 0.5338, 0.4586], ["Ca", 0.8506, 0.1403, 0.5733], ["Al", 0.4619, 0.3002, 0.7602], ["Ca", 0.8027, 0.2024, 0.6711], ["O", 0.3126, 0.4873, 0.9553], ["O", 0.1155, 0.6273, 0.9813], ["O", 0.7148, 0.7308, 0.8022], ["O", 0.8718, 0.5324, 0.8405], ["O", 0.1957, 0.7544, 0.8661], ["O", 0.7677, 0.4788, 0.9547], ["O", 0.808, 0.2887, 0.7333], ["Al", 0.3575, 0.8724, 0.7763], ["O", 0.1047, 0.3969, 0.4761], ["Al", 0.3422, 0.5234, 0.5832], ["O", 0.8844, 0.8719, 0.4276], ["Ca", 0.7472, 0.5219, 0.4854], ["O", 0.2727, 0.5424, 0.5365], ["Ca", 0.2079, 0.3432, 0.9078], ["Al", 0.8254, 0.8408, 0.6265], ["Ca", 0.9638, 0.5261, 0.9274], ["Ca", 0.0696, 0.9644, 0.5575], ["O", 0.8256, 0.1624, 0.8136], ["O", 0.2575, 0.9486, 0.5283], ["Ca", 0.7795, 0.2722, 0.9437], ["O", 0.731, 0.7304, 0.4631], ["O", 0.7667, 0.6149, 0.5474], ["O", 0.1396, 0.4816, 0.7842], ["O", 0.2855, 0.9792, 0.9493], ["Al", 0.3203, 0.0538, 0.6301], ["O", 0.4221, 0.9333, 0.6403], ["O", 0.9924, 0.5268, 0.5777], ["O", 0.468, 0.2399, 0.521], ["O", 0.6292, 0.1436, 0.9869], ["Ca", 0.2937, 0.1422, 0.5438], ["O", 0.2496, 0.4421, 0.6172]]}, "structure_after_r2scan": {"lattice_angstrom": [[11.106, 0.0, 0.0], [0.0, 11.106, 0.0], [0.0, 0.0, 33.423]], "sites_fractional": [["Si", 0.9906, 0.9621, 0.4148], ["Ge", 0.2763, 0.2543, 0.4156], ["Si", 0.0635, 0.4804, 0.4455], ["Ge", 0.2428, 0.7109, 0.4169], ["Si", 0.5327, 0.0132, 0.4113], ["Ge", 0.7401, 0.2406, 0.4155], ["Si", 0.4883, 0.468, 0.4163], ["Ge", 0.7732, 0.7519, 0.4089], ["Si", 0.1198, 0.3761, 0.3826], ["Ge", 0.387, 0.1194, 0.372], ["Si", 0.1257, 0.8572, 0.3735], ["Ge", 0.3847, 0.6094, 0.3738], ["Si", 0.6259, 0.3725, 0.3727], ["Ge", 0.8902, 0.1219, 0.3773], ["Si", 0.627, 0.8682, 0.3717], ["Ge", 0.9008, 0.6001, 0.3749], ["Si", 0.0068, 0.2535, 0.3351], ["Ge", 0.2463, 0.996, 0.3333], ["Si", 0.997, 0.7428, 0.3313], ["Ge", 0.241, 0.4935, 0.3341], ["Si", 0.5043, 0.2495, 0.3311], ["Ge", 0.7521, 0.003, 0.3329], ["Si", 0.5004, 0.7462, 0.3322], ["Ge", 0.7492, 0.5047, 0.3324], ["Si", 0.1223, 0.125, 0.2908], ["Ge", 0.3778, 0.375, 0.2908], ["Si", 0.1223, 0.625, 0.2908], ["Ge", 0.3778, 0.875, 0.2908], ["Si", 0.6223, 0.125, 0.2908], ["Ge", 0.8778, 0.375, 0.2908], ["Si", 0.6223, 0.625, 0.2908], ["Ge", 0.8778, 0.875, 0.2908], ["Si", 0.0027, 0.0, 0.2492], ["Ge", 0.2472, 0.25, 0.2492], ["Si", 0.0027, 0.5, 0.2492], ["Ge", 0.2472, 0.75, 0.2492], ["Si", 0.5027, 0.0, 0.2492], ["Ge", 0.7472, 0.25, 0.2492], ["Si", 0.5027, 0.5, 0.2492], ["Ge", 0.7472, 0.75, 0.2492], ["Si", 0.1223, 0.375, 0.2077], ["Ge", 0.3778, 0.125, 0.2077], ["Si", 0.1223, 0.875, 0.2077], ["Ge", 0.3778, 0.625, 0.2077], ["Si", 0.6223, 0.375, 0.2077], ["Ge", 0.8778, 0.125, 0.2077], ["Si", 0.6223, 0.875, 0.2077], ["Ge", 0.8778, 0.625, 0.2077], ["Si", 0.0027, 0.25, 0.1661], ["Ge", 0.2472, 0.0, 0.1661], ["Si", 0.0027, 0.75, 0.1661], ["Ge", 0.2472, 0.5, 0.1661], ["Si", 0.5027, 0.25, 0.1661], ["Ge", 0.7472, 0.0, 0.1661], ["Si", 0.5027, 0.75, 0.1661], ["Ge", 0.7472, 0.5, 0.1661], ["Si", 0.1223, 0.125, 0.1246], ["Ge", 0.3778, 0.375, 0.1246], ["Si", 0.1223, 0.625, 0.1246], ["Ge", 0.3778, 0.875, 0.1246], ["Si", 0.6223, 0.125, 0.1246], ["Ge", 0.8778, 0.375, 0.1246], ["Si", 0.6223, 0.625, 0.1246], ["Ge", 0.8778, 0.875, 0.1246], ["Si", 0.0004, 0.0024, 0.081], ["Ge", 0.2485, 0.2512, 0.0827], ["Si", 0.9998, 0.5036, 0.0822], ["Ge", 0.2457, 0.7553, 0.0826], ["Si", 0.4961, 0.0018, 0.0838], ["Ge", 0.7505, 0.2485, 0.0815], ["Si", 0.4978, 0.5034, 0.0836], ["Ge", 0.7466, 0.7522, 0.0831], ["Si", 0.124, 0.3786, 0.042], ["Ge", 0.3798, 0.1289, 0.0397], ["Si", 0.1242, 0.8813, 0.0388], ["Ge", 0.3779, 0.6326, 0.0419], ["Si", 0.6198, 0.3793, 0.0431], ["Ge", 0.8849, 0.1299, 0.0356], ["Si", 0.6093, 0.871, 0.044], ["Ge", 0.8853, 0.6398, 0.0395], ["Si", 0.0338, 0.2474, 0.9958], ["Ge", 0.2337, 0.0253, 0.9958], ["Si", 0.0291, 0.7417, 0.9954], ["Ge", 0.2392, 0.5181, 0.0008], ["Si", 0.5222, 0.2397, 0.0007], ["Ge", 0.719, 0.0103, 0.0044], ["Si", 0.5152, 0.7315, 0.998], ["Ge", 0.7339, 0.5233, 0.0041], ["O", 0.5873, 0.3136, 0.7894], ["O", 0.4878, 0.8202, 0.7955], ["O", 0.685, 0.0357, 0.5444], ["O", 0.9961, 0.9416, 0.8633], ["Ca", 0.6397, 0.4756, 0.723], ["Ca", 0.5737, 0.7616, 0.8537], ["O", 0.051, 0.174, 0.5414], ["O", 0.9877, 0.3243, 0.9578], ["O", 0.4508, 0.3764, 0.7175], ["O", 0.0537, 0.9939, 0.457], ["O", 0.2441, 0.7307, 0.7685], ["Ca", 0.5294, 0.9414, 0.5841], ["Ca", 0.3265, 0.7452, 0.5376], ["O", 0.1029, 0.2365, 0.7573], ["Ca", 0.0399, 0.9552, 0.6576], ["Ca", 0.1255, 0.2559, 0.6582], ["O", 0.0603, 0.9496, 0.7517], ["Ca", 0.8317, 0.4597, 0.6261], ["Ca", 0.9578, 0.7905, 0.7319], ["Ca", 0.4592, 0.0296, 0.6981], ["O", 0.6984, 0.9385, 0.9587], ["O", 0.1158, 0.4978, 0.894], ["O", 0.1098, 0.7601, 0.6864], ["O", 0.3162, 0.7643, 0.4603], ["Ca", 0.4871, 0.7405, 0.6632], ["Ca", 0.6693, 0.1287, 0.7611], ["Ca", 0.5592, 0.4933, 0.9306], ["Al", 0.7199, 0.9072, 0.7099], ["O", 0.836, 0.8565, 0.6779], ["O", 0.2799, 0.9738, 0.8041], ["O", 0.3361, 0.8872, 0.7242], ["O", 0.3875, 0.6528, 0.6023], ["Ca", 0.293, 0.6121, 0.9019], ["Ca", 0.5997, 0.125, 0.4924], ["O", 0.3825, 0.332, 0.8793], ["O", 0.2431, 0.1724, 0.4595], ["O", 0.6337, 0.1148, 0.4234], ["Ca", 0.9415, 0.1093, 0.7473], ["O", 0.3289, 0.6326, 0.6951], ["Ca", 0.4131, 0.4704, 0.6613], ["Ca", 0.4931, 0.443, 0.8334], ["Al", 0.1719, 0.3211, 0.7959], ["O", 0.133, 0.1489, 0.9799], ["O", 0.9804, 0.1343, 0.678], ["O", 0.6581, 0.0464, 0.6948], ["O", 0.4089, 0.1193, 0.5979], ["O", 0.5287, 0.7784, 0.5314], ["O", 0.4857, 0.9647, 0.4542], ["O", 0.4831, 0.1032, 0.8886], ["Ca", 0.9781, 0.1389, 0.855], ["O", 0.7924, 0.9499, 0.754], ["Ca", 0.1139, 0.8542, 0.8125], ["Ca", 0.5256, 0.7529, 0.4661], ["Ca", 0.0944, 0.5863, 0.6404], ["O", 0.6118, 0.7917, 0.7197], ["O", 0.6976, 0.9119, 0.8687], ["Al", 0.4887, 0.2518, 0.9057], ["O", 0.2774, 0.1169, 0.6757], ["O", 0.3352, 0.335, 0.792], ["Al", 0.2439, 0.7565, 0.714], ["O", 0.1551, 0.2427, 0.8426], ["Ca", 0.1334, 0.8769, 0.9083], ["Ca", 0.8274, 0.892, 0.8165], ["Ca", 0.5916, 0.6174, 0.5863], ["O", 0.6122, 0.6238, 0.9868], ["O", 0.131, 0.6151, 0.4417], ["Ca", 0.6844, 0.1164, 0.865], ["Ca", 0.5497, 0.2574, 0.5819], ["Al", 0.9067, 0.6411, 0.5659], ["O", 0.9549, 0.7633, 0.5352], ["Ca", 0.2709, 0.9667, 0.4637], ["O", 0.9977, 0.4295, 0.6674], ["O", 0.9837, 0.796, 0.9531], ["O", 0.9004, 0.9457, 0.6022], ["Ca", 0.0438, 0.1943, 0.4766], ["Ca", 0.7323, 0.8267, 0.5366], ["Ca", 0.7847, 0.3531, 0.8006], ["Ca", 0.1123, 0.4024, 0.5474], ["O", 0.6718, 0.8102, 0.6065], ["O", 0.8176, 0.53, 0.7548], ["Al", 0.8299, 0.6187, 0.7983], ["O", 0.1723, 0.014, 0.6084], ["O", 0.4707, 0.2858, 0.9581], ["Ca", 0.3221, 0.5361, 0.7562], ["Ca", 0.9732, 0.4085, 0.7329], ["Ca", 0.2215, 0.0692, 0.742], ["Al", 0.5828, 0.7248, 0.7675], ["O", 0.6309, 0.3139, 0.8961], ["O", 0.845, 0.1279, 0.9048], ["O", 0.4564, 0.776, 0.9572], ["O", 0.9502, 0.7253, 0.7977], ["O", 0.4897, 0.5924, 0.8793], ["Ca", 0.8451, 0.927, 0.9143], ["Ca", 0.4953, 0.966, 0.9381], ["Ca", 0.965, 0.7228, 0.4717], ["O", 0.7518, 0.2854, 0.466], ["Ca", 0.0637, 0.5804, 0.8357], ["O", 0.4792, 0.4424, 0.5713], ["Ca", 0.3481, 0.144, 0.8334], ["O", 0.3864, 0.3708, 0.4326], ["O", 0.9324, 0.521, 0.4621], ["Ca", 0.4074, 0.4104, 0.5031], ["O", 0.8951, 0.6877, 0.6169], ["O", 0.6058, 0.5398, 0.6551], ["O", 0.449, 0.1302, 0.7577], ["O", 0.7532, 0.2705, 0.6098], ["O", 0.5206, 0.5793, 0.7693], ["O", 0.5405, 0.527, 0.4576], ["Ca", 0.8469, 0.1273, 0.5738], ["Al", 0.4538, 0.2867, 0.76], ["Ca", 0.79, 0.1875, 0.6713], ["O", 0.3028, 0.4784, 0.9553], ["O", 0.1153, 0.6247, 0.9828], ["O", 0.7051, 0.718, 0.8024], ["O", 0.8601, 0.5147, 0.8365], ["O", 0.1867, 0.7408, 0.8668], ["O", 0.7691, 0.4752, 0.9548], ["O", 0.7998, 0.2742, 0.7332], ["Al", 0.3476, 0.8566, 0.7772], ["O", 0.1191, 0.3881, 0.4777], ["Al", 0.3404, 0.514, 0.5824], ["O", 0.8824, 0.8676, 0.4267], ["Ca", 0.7438, 0.5061, 0.4841], ["O", 0.2716, 0.5334, 0.5358], ["Ca", 0.2004, 0.33, 0.9073], ["Al", 0.8187, 0.8256, 0.6263], ["Ca", 0.9712, 0.5234, 0.9351], ["Ca", 0.0659, 0.9464, 0.5566], ["O", 0.8176, 0.1476, 0.813], ["O", 0.2539, 0.9358, 0.5277], ["Ca", 0.7809, 0.2676, 0.9429], ["O", 0.7357, 0.7163, 0.4605], ["O", 0.7631, 0.6014, 0.5461], ["O", 0.1267, 0.4678, 0.784], ["O", 0.2805, 0.9766, 0.9486], ["Al", 0.3121, 0.0376, 0.6308], ["O", 0.4156, 0.9191, 0.641], ["O", 0.9857, 0.5104, 0.578], ["O", 0.4576, 0.2266, 0.5212], ["O", 0.6315, 0.1468, 0.9873], ["Ca", 0.2839, 0.1286, 0.5458], ["O", 0.2439, 0.4334, 0.6155]]}, "definitions": "The barrier for holes is the channel's valence edge less the insulator's, and that for electrons is the insulator's conduction edge less the channel's. By our own rule, the glass's valence edge passes over one filled level for every 20 anions, which in oxides usually puts it 0.2 to 0.7 eV under the highest, and with nitrogen can put it further. Its conduction edge passes over up to as many empty levels that are spread over fewer than ten atoms.", "run_times": ["r²SCAN and HSE06 on the channel's crystal in our DFT code (8 atoms): 40 s on 16 vCPUs (AMD EPYC).", "melt, quench and vibrations of the glass with PET-MAD, 6 runs (105 atoms): 868 to 1,106 s each on 4 vCPUs (Intel Xeon).", "r²SCAN relaxation of the glass in our DFT code, 6 runs (105 atoms): 165 to 1,285 s each on 16 vCPUs (AMD EPYC, Intel Xeon).", "levels of the glass in our DFT code, once with HSE06 and twice with dielectric-dependent PBE0, 6 runs (105 atoms): 222 to 807 s each on 16 vCPUs (AMD EPYC, Intel Xeon).", "melt and quench of the insulator on the channel with PET-MAD, 10 runs (230 atoms): 510 to 1,354 s each on 16 vCPUs (AMD EPYC, Intel Xeon).", "r²SCAN relaxation of the stack in our DFT code, 10 runs (230 atoms): 364 to 640 s each on 16 vCPUs (Intel Xeon)."]}